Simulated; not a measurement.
{"formula": "Zr2SnC", "space_group": "P6_3/mmc", "property": "relaxed structure and ground state", "method": {"name": "r²SCANh", "program": "dft", "in_general": "The crystal is relaxed with density functional theory in a plane-wave PAW code, using r²SCANh, a hybrid of r²SCAN with a tenth of exact exchange, with spin. DFT starts from a learned potential's guess (PET-MAD or PET-OMat) where that lies near the starting structure, and from the starting structure too where the guess goes far. A few collinear magnetic orders are tried wherever a moment survives, and the relaxation keeps the starting symmetry unless such an order lowers it. All this is at 0 K, for perfectly ordered crystals, without zero-point energy, spin–orbit coupling, a Hubbard U or long-range dispersion forces. Here r²SCAN relaxes each crystal first and searches its magnetic orders. r²SCANh then relaxes it again on a coarser k-mesh, and its energy is corrected to the usual mesh by the change that r²SCAN shows between the two. That leaves an error of about 2 meV per atom in an insulator, and up to 20 in a metal. Where both functionals give a crystal no moments and a gap of over 0.15 eV, and r²SCAN shows that the coarser mesh displaces its structure, that is corrected in the same way."}, "notes": ["r²SCANh began from r²SCAN's result, and ran on a coarser k-mesh. Its energy is corrected to the usual mesh by the change that r²SCAN shows between the two, which in a metal leaves it uncertain by 5 to 20 meV per atom."], "values": {"volume_Å3_per_atom": 17.96, "density_g_per_cm3": 7.24, "formation_energy_eV_per_atom": -0.903, "band_gap_eV": 0.0, "magnetic_order": "none"}, "structure": {"cell": {"a": 3.359, "c": 14.701}, "sites": [["Zr", "4f", "1/3", "2/3", 0.5853], ["Sn", "2c", "1/3", "2/3", 0.25], ["C", "2a", 0, 0, 0]], "relaxed_in": "r²SCANh", "starting_structure": "a calculated one from the Materials Project", "before_relaxation": {"space_group": "P6_3/mmc", "cell": {"a": 3.377, "c": 14.655}, "sites": [["Zr", "4f", "1/3", "2/3", 0.5849], ["Sn", "2c", "1/3", "2/3", 0.25], ["C", "2a", 0, 0, 0]]}}, "notes_on_the_results": {"notes": ["Relaxed Zr₂SnC: space group P6_3/mmc, 8 atoms in the primitive cell, 17.96 Å³ per atom, 7.24 g/cm³", "Neighbours: Zr has 3 C at 2.31 Å, 3 Sn at 3.10 Å and 9 Zr (3 at 3.17 and 6 at 3.36 Å). Sn has 6 Zr at 3.10 Å and 6 Sn at 3.36 Å [anticuboctahedron]. C has 6 Zr at 2.31 Å [CZr₆ octahedron, angles 87 to 93°].", "Formation energy: −0.903 eV per atom, from ω-Zr (space group P6/mmm; r²SCANh puts this form 13 meV per atom lower than hcp Zr), grey Sn (space group Fd-3m) and graphite (space group P6_3/mmc).", "Magnetism: no moments. No lower state with moments came from a search in r²SCAN.", "r²SCAN had relaxed the crystal to 18.08 Å³ per atom.", "Band gap (r²SCANh): none, so it is a metal."]}, "run_times": {"this_calculation": ["r²SCAN single point, 7 runs (8 atoms): from 7 s (363 k-points, light settings) to 21 s (900 k-points) on 4 vCPUs (Intel Xeon), summing to 92 s.", "r²SCAN relaxation, 2 runs (8 atoms): 14 s (363 k-points, 5 steps) and 41 s (900 k-points, 4 steps) on 4 vCPUs (Intel Xeon).", "r²SCANh relaxation (8 atoms, 128 k-points, 4 steps): 92 s on 16 vCPUs (Intel Xeon).", "Together these used 34 vCPU-minutes."]}}